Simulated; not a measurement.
{"formula": "ZnTa2O6", "space_group": "P4_2/mnm", "property": "relaxed structure and ground state", "method": {"name": "r²SCANh", "program": "dft", "in_general": "The crystal is relaxed with density functional theory in a plane-wave PAW code, using r²SCANh, a hybrid of r²SCAN with a tenth of exact exchange, with spin. DFT starts from a learned potential's guess (PET-MAD or PET-OMat) where that lies near the starting structure, and from the starting structure too where the guess goes far. A few collinear magnetic orders are tried wherever a moment survives, and the relaxation keeps the starting symmetry unless such an order lowers it. All this is at 0 K, for perfectly ordered crystals, without zero-point energy, spin–orbit coupling, a Hubbard U or long-range dispersion forces. Here r²SCAN relaxes each crystal first and searches its magnetic orders. r²SCANh then relaxes it again on a coarser k-mesh, and its energy is corrected to the usual mesh by the change that r²SCAN shows between the two. That leaves an error of about 2 meV per atom in an insulator, and up to 20 in a metal. Where both functionals give a crystal no moments and a gap of over 0.15 eV, and r²SCAN shows that the coarser mesh displaces its structure, that is corrected in the same way.", "caveats": ["This is the trirutile form. The usual form is orthorhombic, so a measurement may be of that."]}, "structure": {"cell": {"a": 4.728, "c": 9.176}, "sites": [["Zn", "2a", 0, 0, 0], ["Ta", "4e", 0, 0, 0.332], ["O", "4f", 0.3113, 0.3113, 0], ["O", "8j", 0.2957, 0.2957, 0.3229]], "relaxed_in": "r²SCANh", "starting_structure": "a calculated one from the Materials Cloud three-dimensional crystals database, as copied in the data set Massive Atomic Diversity", "before_relaxation": {"space_group": "P4_2/mnm", "cell": {"a": 4.741, "c": 9.156}, "sites": [["Zn", "2a", 0, 0, 0], ["Ta", "4e", 0, 0, 0.332], ["O", "4f", 0.3104, 0.3104, 0], ["O", "8j", 0.2954, 0.2954, 0.3232]]}}, "values": {"volume_Å3_per_atom": 11.4, "density_g_per_cm3": 8.47, "formation_energy_eV_per_atom": -2.807, "band_gap_eV": 4.31, "least_direct_gap_eV": 4.31, "magnetic_order": "none"}, "notes_on_the_results": {"notes": ["Relaxed ZnTa₂O₆: space group P4_2/mnm, 18 atoms in the primitive cell, 11.40 Å³ per atom, 8.47 g/cm³", "Neighbours: Zn has 6 O (2 at 2.08 and 4 at 2.12 Å) [ZnO₆ octahedron, angles 80 to 100°]. Ta has 6 O (2 at 1.97, 2 at 1.98 and 2 at 1.99 Å) [TaO₆ octahedron, angles 79 to 97°]. O1 has 2 Ta at 1.99 Å and 1 Zn at 2.08 Å. O2 has 2 Ta at 1.97 and 1.98 Å and 1 Zn at 2.12 Å. The shortest Zn–Ta distance is 3.05 Å and Ta–Ta 3.08 Å.", "Formation energy: −2.807 eV per atom, from hcp Zn (space group P6_3/mmc), bcc Ta (space group Im-3m) and O₂ molecules.", "Magnetism: no moments.", "r²SCAN had relaxed the crystal to 11.47 Å³ per atom.", "Band gap (r²SCANh): 4.31 eV, direct, at Γ. The conduction bands are as low at a point near k = (0.19, 0, 0), to within 0.01 eV. On this structure r²SCAN's gap is 3.48 eV, and direct. Here k is in the reciprocal axes of the conventional cell."]}, "run_times": {"this_calculation": ["r²SCAN single point, 4 runs (18 atoms): from 7 s (18 k-points) to 17 s (192 k-points) on 4 vCPUs (Intel Xeon), summing to 53 s.", "r²SCAN relaxation (18 atoms, 75 k-points, 5 steps): 15 s on 4 vCPUs (Intel Xeon).", "r²SCANh relaxation (18 atoms, 18 k-points, 5 steps): 17 s on 16 vCPUs (AMD EPYC).", "r²SCAN single point with band energies (18 atoms, 75 k-points, bands at 59 k-points): 4 s on 16 vCPUs (AMD EPYC).", "r²SCAN single point with band energies (18 atoms, 75 k-points, bands at 10 k-points): 10 s on 4 vCPUs (Intel Xeon).", "r²SCANh single point with band energies (18 atoms, 32 k-points, bands at 2 k-points): 12 s on 16 vCPUs (AMD EPYC).", "Together these used 14 vCPU-minutes."]}}